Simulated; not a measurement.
{"formula": "Ti2Pd4Au3", "space_group": "C2/m", "property": "optical response and colour of a metal", "method": {"name": "r²SCAN", "program": "dft", "known_error": "In our tests on 21 metals, its reflectance near 633 nm missed the measured one by 4 percentage points in the median, but by 19 to 28 in copper, TiN and AuAl₂, and in an earlier test by 38 in VN."}, "notes": ["The spectrum is that of independent particles, without local fields or spin–orbit coupling. The free electrons' damping isn't calculated, but taken as 0.1 eV. The transitions between bands are smeared by 0.1 eV, and their lifetimes, which would smooth peaks and dips, are left out.", "A reflectance is a flat surface's at normal incidence, and the colour is that of its mirror reflection in daylight. They and ε are means over polarisations. The film is free-standing and has that mean ε, and the sunlight is AM1.5G. The sphere is far smaller than the wavelength, and a value for a range is a mean over photon energy. The dip is the lowest clear local minimum from 390 to 750 nm, and its place is only rough.", "r²SCAN puts the filled d bands of Au too high, so any transitions from them begin too low, in a true metal by some tenths of an eV.", "The lowest plasmon is taken as the first energy at which ε₁ rises through zero with an ε₂ under 2, or under 5 if that zero is sharp."], "structure": {"cell": {"a": 8.873, "b": 3.928, "c": 8.485, "beta": 107.59}, "sites": [["Ti", "4i", 0.3302, 0, 0.7781], ["Pd", "4i", 0.0021, 0, 0.3238], ["Pd", "4i", 0.3318, 0, 0.1081], ["Au", "2a", 0, 0, 0], ["Au", "4i", 0.3324, 0, 0.4401]], "relaxed_in": "r²SCAN", "starting_structure": "a calculated one from the Alexandria database"}, "values": {"unscreened_plasma_energy_of_free_electrons_eV": 3.15, "least_unscreened_plasma_energy_over_polarisations_eV": 2.73, "polarisation_of_plasmon_and_onset": "in the direction in which the crystal conducts best", "lowest_plasmon_eV": null, "interband_onset_eV": null, "reflectance_percent": {"450 nm": 57, "550 nm": 56, "633 nm": 54, "650 nm": 54}, "permittivity_at_633_nm": {"ε1": 7.9, "ε2": 26}, "dip_in_reflectance": {"wavelength_nm": 630, "reflectance_percent": 54}, "interband_ε2": {"0.5 eV": 51, "0.75 eV": 29, "1 eV": 26, "1.25 eV": 33, "1.5 eV": 35, "2 eV": 26, "3 eV": 33, "5 eV": 5.3}, "colour_CIELAB": {"L*": 79, "a*": 0, "b*": -2, "C*": 2}, "sunlight_absorbed_by_an_opaque_piece_percent": 42, "daylight_through_a_10_nm_film_percent": 16, "width_of_hyperbolic_range_eV": 0.0, "absorption_of_a_small_sphere_in_water_um2_per_um3": {"400 to 700 nm": 8.5, "700 to 1350 nm": 3.6}, "mean_interband_ε2_from_800_to_2500_nm": 32}, "ground_state": {"method": "r²SCAN", "program": "dft", "energy_above_hull_meV_per_atom": 0, "magnetic_order": "none"}, "notes_on_the_results": {"notes": ["The free electrons' plasma energy is 3.15 eV (3.3 along b, 3.3 at 12° from c and 2.7 at 29° from a). The plasmon is given for light polarised in the direction in which the crystal conducts best. That polarisation's ε₁ first rises through zero at 0.72 eV, but with an ε₂ of 30 that is too damped to count as a plasmon. That polarisation has no plasmon up to 24 eV.", "Up to 8 eV, the mean ε₂ of the transitions between bands has local peaks of 36 at 1.4 eV and 35 at 2.9 eV. For light polarised in the direction in which the crystal conducts best, the ε₂ of the transitions between bands is already over 1 at 0.3 eV, the lowest energy that is looked at, so no onset is given.", "At 633 nm, depending on the polarisation, the reflectance runs from 51 to 58%, a contrast of 6 points by the unrounded values.", "The absorption of a small sphere of it in water has no strong, clear peak between 0.5 and 5 eV, but rises to 95 μm² per μm³ by 5 eV. The sphere's plasmon needs ε₁ near −3.5 and a small ε₂.", "From 2.24 eV to 2.65 eV, ε₁ is negative for one polarisation and positive for another, and that is the widest of several such stretches. But to count as hyperbolic it has to be larger in size than ε₂ in both, and no such range is 0.05 eV wide. Within that stretch it comes nearest at 2.44 eV, where ε is −2.9 + 24i at 30° from c and 12 + 27i at 12° from a."]}, "run_times": {"this_property": ["r²SCAN single point with independent-particle optics (9 atoms, 480 k-points, 240-point k-mesh for the optics, 151 bands, k·p interpolation between the k-points): 2.6 min on 4 vCPUs (AMD EPYC)."]}}